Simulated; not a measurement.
{"formula": "TiPt5Si", "space_group": "P4/mmm", "property": "optical response and colour of a metal", "method": {"name": "r²SCAN", "program": "dft", "known_error": "In our tests on 21 metals, its reflectance near 633 nm missed the measured one by 4 percentage points in the median, but by 19 to 28 in copper, TiN and AuAl₂, and in an earlier test by 38 in VN."}, "notes": ["The spectrum is that of independent particles, without local fields or spin–orbit coupling. The free electrons' damping isn't calculated, but taken as 0.1 eV. The transitions between bands are smeared by 0.1 eV, and their lifetimes, which would smooth peaks and dips, are left out.", "A reflectance is a flat surface's at normal incidence, and the colour is that of its mirror reflection in daylight. They and ε are means over polarisations. The film is free-standing and has that mean ε, and the sunlight is AM1.5G. The sphere is far smaller than the wavelength, and a value for a range is a mean over photon energy.", "The lowest plasmon is taken as the first energy at which ε₁ rises through zero with an ε₂ under 2, or under 5 if that zero is sharp. The strongest peak of energy loss can lie far higher. Over 8 eV ε₁ often grazes zero, so the plasmon can be many eV wide, and another zero could have counted. Its energy hasn't been tested against measurement."], "values": {"unscreened_plasma_energy_of_free_electrons_eV": 2.89, "least_unscreened_plasma_energy_over_polarisations_eV": 2.78, "polarisation_of_plasmon_and_onset": "none, as they are those of the mean ε", "lowest_plasmon_eV": 22.98, "interband_onset_eV": null, "reflectance_percent": {"450 nm": 66, "550 nm": 58, "633 nm": 57, "650 nm": 57}, "permittivity_at_633_nm": {"ε1": 16, "ε2": 32}, "interband_ε2": {"0.5 eV": 10, "0.75 eV": 15, "1 eV": 21, "1.25 eV": 29, "1.5 eV": 39, "2 eV": 32, "3 eV": 28, "5 eV": 8.3}, "colour_CIELAB": {"L*": 81, "a*": 2, "b*": -5, "C*": 6}, "sunlight_absorbed_by_an_opaque_piece_percent": 42, "daylight_through_a_10_nm_film_percent": 11, "width_of_hyperbolic_range_eV": 0.0, "absorption_of_a_small_sphere_in_water_um2_per_um3": {"400 to 700 nm": 6.8, "700 to 1350 nm": 2.2}, "mean_interband_ε2_from_800_to_2500_nm": 23}, "structure": {"cell": {"a": 3.949, "c": 6.827}, "sites": [["Ti", "1a", 0, 0, 0], ["Pt", "1c", 0.5, 0.5, 0], ["Pt", "4i", 0, 0.5, 0.2844], ["Si", "1d", 0.5, 0.5, 0.5]], "relaxed_in": "r²SCAN", "starting_structure": "a guess, made by putting other elements into another crystal's structure, and relaxing or resizing it with learned potentials"}, "ground_state": {"method": "r²SCAN", "program": "dft", "energy_above_hull_meV_per_atom": 0, "magnetic_order": "none"}, "notes_on_the_results": {"notes": ["The DFT code found the electrons' ground state again for the spectrum, with its own PAW datasets, at the structure that an earlier build had relaxed. The spectrum's ε₁ includes, at each photon energy, the part from the empty bands above those that are summed, and from the atoms' cores where their datasets allow that.", "The free electrons' plasma energy is 2.89 eV (2.8 across c and 3.1 along c). The mean ε₁ first rises through zero at 0.42 eV, but with an ε₂ of 19 that is too damped to count as a plasmon. The lowest zero that is sharp, or has little loss, is the plasmon at 22.98 eV.", "Up to 8 eV, the mean ε₂ of the transitions between bands has local peaks of 40 at 1.6 eV and 42 at 2.7 eV. It is already over 1 at 0.3 eV, the lowest energy that is looked at, so no onset is given. A clear window, in which it stays under 1 just above the plasmon, is looked for only where the plasmon lies under 5 eV.", "At 633 nm, depending on the polarisation, it reflects 58% across c and 55% along c, a contrast of 3 points.", "The absorption of a small sphere of it in water has no strong, clear peak between 0.5 and 5 eV, but rises to 65 μm² per μm³ by 5 eV. The sphere's plasmon needs ε₁ near −3.5 and a small ε₂.", "From 2.40 eV to 2.72 eV, ε₁ is negative for one polarisation and positive for another, and that is the widest of several such stretches. But to count as hyperbolic it has to be larger in size than ε₂ in both, and no such range is 0.05 eV wide. Within that stretch it comes nearest at 2.52 eV, where ε is 16 + 32i across c and −7.1 + 36i along c.", "ε₁ only grazes zero at the plasmon of 22.98 eV, so a small change in ε₁ would remove that crossing. At energies just above the plasmon it stays under 0.01, and it turns negative again at 23.24 eV. Its widest positive stretch after that is from 23.67 eV to the spectrum's end, at 24.00 eV."]}, "run_times": {"this_property": ["r²SCAN single point with independent-particle optics (7 atoms, 576 k-points, 64 empty bands, k·p interpolation between the k-points): 63 s on 16 vCPUs (Intel Xeon)."]}}